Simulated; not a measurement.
{"formula": "Ga2AlN3", "space_group": "Imm2", "property": "point defect", "of": {"defect": "Si on Ga's site"}, "method": {"name": "r²SCAN supercell at one k-point, searched from several starting structures in PBEsol, corrected for its size, and set against HSE06's band edges", "program": "VASP 6.6.1, with our DFT code for the band edges and the permittivity, and pydefect 0.10.1 for the correction", "known_error": "Twenty donors' levels were 0.15 eV from measured ones on average, but the seven deeper than 0.1 eV were 0.4 off and the worst 1.4; formation energies were 0.5 eV off for Schottky and Frenkel pairs, nearly all in halides, and a like calculation of neutral oxygen vacancies was 0.8 eV off."}, "notes": ["Charges from +1 to −1 were calculated, in a supercell of 72 atoms whose images lie 9.5 Å apart. There, at one mean-value k-point, away from Γ, VASP relaxed eleven defect structures with PBEsol, and then, with r²SCAN, the best at each charge that the defect held. A relaxation stops, often at its first step in the second functional, once it is predicted to gain under 4 meV more in the first or 8 meV in the second, and that gain is counted. One that runs out of steps may have up to 50 meV left. The size correction (after Kumagai and Oba) uses a static permittivity of 9.2.", "The remaining notes are on the crystal's structure and ground state.", "The gap in r²SCAN is typically 20 to 30% too narrow, by our tests."], "caution": "Some of these results are doubtful; see the notes after them.", "structure": {"cell": {"a": 3.151, "b": 9.453, "c": 4.451}, "sites": [["Ga", "4d", 0, 0.3341, 0], ["Al", "2a", 0, 0, 0.0011], ["N", "2b", 0, 0.5, 0.7377], ["N", "4d", 0, 0.1627, 0.7565]], "relaxed_in": "r²SCAN", "starting_structure": "a calculated one from the Alexandria database"}, "values": {"host_band_gap_eV": 3.77, "stable_charges": [1, 0], "transition_levels": [{"charges": "+1/0", "above_valence_band_eV": 3.73, "below_conduction_band_eV": 0.04, "kind": "shallow donor"}], "formation_energy_with_fermi_level_at_valence_band_top_eV": {"+1": -2.41, "0": 1.32}, "formation_energy_with_fermi_level_in_mid_gap_eV": -0.52, "growth_for_these_energies": {"favours_the_defect": "most", "chemical_potentials_from_elements_at_0_K_eV": {"Si": -1.25, "Ga": 0.0}, "in_equilibrium_with": ["the phases into which the crystal would decompose, in its place", "elemental Ga", "solid GaN from the Materials Project", "solid Si₃N₄ from the Materials Project"]}}, "ground_state": {"method": "r²SCAN", "program": "our DFT code", "energy_above_hull_meV_per_atom": 13, "magnetic_order": "none"}, "notes_on_the_results": {"notes": ["Aligned by the mean electrostatic potential, HSE06's valence-band top lies 0.60 eV below r²SCAN's, and its conduction-band bottom 0.22 eV above r²SCAN's, whose gap is 2.95 eV with the supercell's settings. Unless it is said below, a deep level stays put while those edges move, so its depth changes by that edge's shift.", "The level (+1/0) is shallow: no deeper state of its electron was found by a search that began in PBEsol, and a hydrogen-like model with a calculated band mass of 0.23 free-electron masses binds it by roughly 0.038 eV.", "At a charge of +1, it has 4 N at 1.78 Å, where Ga had 4 N at 1.95 Å.", "These energies put the crystal 13 meV per atom above its competing phases of other formulas, which is within the functional's error, so it is taken as level with them, which narrows the chemical potentials' range or fixes them.", "With the Fermi level at the valence-band top, the formation energy is 6.98 eV at a charge of −1. By these runs that charge is never stable, and in a larger cell the defect may not keep it.", "N₂ is taken as no richer than at 1000 K and 1 bar, and all else is at 0 K. With the Fermi level less than 2.41 eV above the valence-band top its energy is below zero, so it would form until it had pushed the Fermi level back.", "Only the nearest neighbours are listed, so longer bonds may be left out. HSE06 often makes so wide a gap too narrow, by a few tenths of an eV or, in the widest, by over 2 eV, so levels may lie further from one edge or both than is given, and one just inside the true gap may be missed. The edges' error also passes into the formation energies of charged states, and of those with a shallow or localised carrier."]}, "run_times": {"this_property": ["Our DFT code, r²SCAN single point (6 atoms, 135 k-points): 6 s on 4 vCPUs (Intel Xeon Platinum 8488C).", "Our DFT code, HSE06 single point (6 atoms, 135 k-points): 12 s on 16 vCPUs (AMD EPYC).", "Our DFT code, r²SCAN single point with band energies (6 atoms, 243 k-points, bands at 4 k-points): 9 s on 4 vCPUs (Intel Xeon Platinum 8175M).", "Our DFT code, r²SCAN DFPT Γ-point phonons, permittivity and Born charges with their ground state (6 atoms, 240 k-points, further k-points of its own for the field's response): 40 s on 4 vCPUs (Intel Xeon 6975P-C).", "pydefect, finite-size charge corrections, 10 runs: 2 to 3 s each on 4 vCPUs, summing to 22 s.", "Its runs, timed or not, include those on the perfect crystal, and any on an element, but not those behind its hull of competing phases."]}}